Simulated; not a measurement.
{"formula": "CoP2", "space_group": "P2_1/c", "property": "the gap in a hybrid made for molecules, with unscreened exchange at long range", "method": {"name": "a long-range corrected hybrid, starting from the crystal as relaxed in r²SCAN", "program": "dft", "settings": {"hybrid": "CAM-B3LYP"}, "run_in": "CAM-B3LYP", "as_run": ["The DFT code calculated the crystal as relaxed in r²SCAN, with no atom moved, in CAM-B3LYP, which has 19% exact exchange at short range and 65% at long range, with parameters fitted to molecules."], "in_general": "CAM-B3LYP (Yanai et al., 2004) and LC-ωPBE (Vydrov and Scuseria, 2006) lack a crystal's screening. Spin–orbit coupling and zero-point motion are left out. Allowing for those, in our tests CAM-B3LYP's gaps were 1 to 3 eV too wide in semiconductors and main-group oxides, and LC-ωPBE's 4 to 5, reaching 5 and 7 with partly filled d shells. CAM-B3LYP was within about 1 eV in alkali halides and alkaline-earth fluorides. The DFT code gives the levels and the moments. Our own scripts find the band edges, taking levels between the k-mesh's points from a like hybrid of shorter range.", "caveats": ["If this gap lies between the filled and the empty d levels of Co, a hybrid may overstate it, since in pyrite HSE06 sets such levels over 1 eV farther apart than GW does (Zhang and Jiang, 2021, Front. Chem. 9, 747972)."]}, "notes": ["The DFT code calculated the crystal as relaxed in r²SCAN, with no atom moved, in CAM-B3LYP, which has 19% exact exchange at short range and 65% at long range, with parameters fitted to molecules."], "structure": {"cell": {"a": 5.519, "b": 5.523, "c": 5.586, "beta": 114.34}, "sites": [["Co", "4e", 0.2279, 0.0019, 0.2123], ["P", "4e", 0.1607, 0.1279, 0.8187], ["P", "4e", 0.3424, 0.6262, 0.1327]], "relaxed_in": "r²SCAN", "starting_structure": "a measured one from the Crystallography Open Database"}, "values": {"band_gap_by_CAM-B3LYP_in_eV": 3.06}, "notes_on_the_results": {"notes": ["Band gap (CAM-B3LYP): 3.06 eV, direct, at the zone-boundary point k = (0.5, 0, 0). If this gap lies between the filled and the empty d levels of Co, a hybrid may overstate it, since in pyrite HSE06 sets such levels over 1 eV farther apart than GW does (Zhang and Jiang, 2021, Front. Chem. 9, 747972). r²SCAN's own gap is 0.56 eV, from the zone-boundary point k = (0.5, 0, 0) to a point near k = (0.04, 0, 0.22), and its least direct gap is 0.58 eV. Here k is in the reciprocal axes of the conventional cell."]}, "run_times": {"this_calculation": ["CAM-B3LYP single point (12 atoms, 90 k-points): 2.3 min on 16 vCPUs (AMD EPYC).", "The DFT code, double-range-separated hybrid single point with band energies (12 atoms, 90 k-points, bands at 12 k-points): 4.4 min on 16 vCPUs (AMD EPYC).", "Together these used 1.8 vCPU-hours."]}}